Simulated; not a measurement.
{"conductor": "Pt2Si (space group I4/mmm)", "space_group": "I4/mmm (139)", "shape": "a free-standing (112) film", "atoms_in_the_bare_cut's_repeat": "Pt8Si4", "nominal_thickness_nm_at_r²SCAN's_lattice": 0.81, "series": ["The (112) films of Pt2Si (space group I4/mmm)"], "about": "The ballistic conductance counts the channels that are open along the current, with the atoms at rest. It's the most that this perfect periodic structure could pass, with ideal contacts, and isn't a resistivity: a real line conducts far less once it's longer than a mean free path, and roughness can scatter its surface's states most.", "method": "Plane-wave PAW DFT in VASP, in r²SCAN, PBEsol, RPBE and PBEsol+SOC, at 450 eV, with the datasets Si and Pt, about 15 Å of vacuum and no dipole correction. The structure is r²SCAN's, and in PBEsol and RPBE it's scaled evenly to that method's own bulk volume, without being relaxed again. PBEsol+SOC adds spin–orbit coupling to PBEsol's converged potential, without further self-consistency. The self-consistent run, which gives the work function, has a Gaussian smearing of 0.06 eV, and k-points that span 60 Å or more. In its fixed potential we took the bands and their slopes at 819 k-points in r²SCAN, on a mesh that is 3 times as fine near the Fermi level. Our own script then continued each level linearly across its cell of that mesh, found the chemical potential at 300 K, and averaged the number of open channels over the electrons' energies. The bulk's values are calculated likewise, along the same direction. The nominal thickness is that of a layer that holds the conductor's atoms at the bulk's mean volume for an atom. The excess energy is at 0 K, over as much of the bulk crystal as its atoms make. 1 fΩ m² is 10⁻¹⁵ Ω m², and one quantum is 77.5 µS.", "structure_found_by": "It's a flat cut through the crystal. It keeps r²SCAN's bulk lattice along its plane, in the shortest repeat. PBEsol relaxed all its atoms, both as cut and from a shaken start with no symmetry. The shaken one ended no lower, to within 5 meV, so r²SCAN then relaxed the other. Longer repeats and other packings weren't searched, so it needn't be the lowest form, and a real film might reconstruct or break up. r²SCAN's relaxation has 0.1 eV of smearing, and k-points that span 40 Å or more. With those it also tried a start with parallel moments and one with mixed signs. No moment of 0.1 μB stayed that lowers the cell by 3 meV, so the final runs start with no spin.", "tests": "Our sums gave free electrons' exact conductance within 1% in one, two and three dimensions, but they can miscount at a node or a small gap, usually upwards, unless the mesh there is very fine. Several metals' bulk conductances are within about 1% of those that a second code, our DFT code, gave by another method, and CoSi's and CuAl2's within 3%. A finer mesh moved most tested bulks' by at most about 1%. In seven films, of Cu, Ru, Mo, NiAl, MoP, CoSi and NbAs, a cutoff of 600 eV, 5 Å more vacuum, denser k-points or a finer mesh for the bands moved r²SCAN's conductance by at most 1.1%, its excess energy by 0.4% and its work function by 0.03 eV (0.7%). ", "lab_check": "The conductance hasn't been checked against measurements. The work functions missed our check, on 24 clean faces of ten elements, in films of 1.5 nm or more, against Derry, Kern and Worth's recommended values (as arXiv:1902.07811 quotes them). On average r²SCAN's were 0.28 eV (5.9%) off, PBEsol's 0.20 eV (4.2%) and RPBE's 0.41 eV (8.7%), mostly too low, where our mark was 5%. Their changes between faces were 38 to 43% off, against a mark of 35%, though about 89% had the right sign.", "results": {"r²SCAN": {"ballistic_conductance_along": {"[11-1]": {"in_quanta_of_2e2_over_h_per_nm_of_width": 8.66, "per_area_of_the_cross_section_per_fOhm_m2": 0.823, "the_bulk's_per_fOhm_m2": 0.804, "over_the_bulk's": 1.02, "quanta_with_the_chemical_potential_shifted_by_eV": {"-0.2": 8.81, "-0.1": 8.7, "+0.1": 8.88, "+0.2": 9.06}, "conductivity_over_the_bulk's_if_all_states_had_one_lifetime": 0.852}, "[1-10]": {"in_quanta_of_2e2_over_h_per_nm_of_width": 5.82, "per_area_of_the_cross_section_per_fOhm_m2": 0.553, "the_bulk's_per_fOhm_m2": 0.539, "over_the_bulk's": 1.03, "quanta_with_the_chemical_potential_shifted_by_eV": {"-0.2": 5.97, "-0.1": 5.97, "+0.1": 5.74, "+0.2": 5.81}, "conductivity_over_the_bulk's_if_all_states_had_one_lifetime": 0.703}}, "density_of_states_at_the_chemical_potential_per_eV_and_atom_of_the_conductor": 0.342, "the_bulk's_density_of_states": 0.236, "work_function_eV": 5.27, "excess_energy_eV_per_atom": 0.367, "excess_energy_per_nominal_surface_J_m2": 1.55}, "PBEsol": {"lengths_scaled_by": 0.9962, "ballistic_conductance_along": {"[11-1]": {"in_quanta_of_2e2_over_h_per_nm_of_width": 8.76, "per_area_of_the_cross_section_per_fOhm_m2": 0.836, "the_bulk's_per_fOhm_m2": 0.813, "over_the_bulk's": 1.03, "quanta_with_the_chemical_potential_shifted_by_eV": {"-0.2": 8.37, "-0.1": 8.91, "+0.1": 8.84, "+0.2": 9.09}, "conductivity_over_the_bulk's_if_all_states_had_one_lifetime": 0.843}, "[1-10]": {"in_quanta_of_2e2_over_h_per_nm_of_width": 5.85, "per_area_of_the_cross_section_per_fOhm_m2": 0.558, "the_bulk's_per_fOhm_m2": 0.541, "over_the_bulk's": 1.03, "quanta_with_the_chemical_potential_shifted_by_eV": {"-0.2": 6.13, "-0.1": 6.17, "+0.1": 5.85, "+0.2": 6.06}, "conductivity_over_the_bulk's_if_all_states_had_one_lifetime": 0.712}}, "density_of_states_at_the_chemical_potential_per_eV_and_atom_of_the_conductor": 0.366, "the_bulk's_density_of_states": 0.248, "work_function_eV": 5.31, "excess_energy_eV_per_atom": 0.393, "excess_energy_per_nominal_surface_J_m2": 1.67}, "RPBE": {"lengths_scaled_by": 1.0118, "ballistic_conductance_along": {"[11-1]": {"in_quanta_of_2e2_over_h_per_nm_of_width": 8.55, "per_area_of_the_cross_section_per_fOhm_m2": 0.804, "the_bulk's_per_fOhm_m2": 0.784, "over_the_bulk's": 1.02, "quanta_with_the_chemical_potential_shifted_by_eV": {"-0.2": 8.52, "-0.1": 8.79, "+0.1": 8.65, "+0.2": 8.81}, "conductivity_over_the_bulk's_if_all_states_had_one_lifetime": 0.846}, "[1-10]": {"in_quanta_of_2e2_over_h_per_nm_of_width": 5.67, "per_area_of_the_cross_section_per_fOhm_m2": 0.532, "the_bulk's_per_fOhm_m2": 0.533, "over_the_bulk's": 0.999, "quanta_with_the_chemical_potential_shifted_by_eV": {"-0.2": 5.83, "-0.1": 6.0, "+0.1": 5.64, "+0.2": 5.79}, "conductivity_over_the_bulk's_if_all_states_had_one_lifetime": 0.679}}, "density_of_states_at_the_chemical_potential_per_eV_and_atom_of_the_conductor": 0.377, "the_bulk's_density_of_states": 0.258, "work_function_eV": 5.07, "excess_energy_eV_per_atom": 0.288, "excess_energy_per_nominal_surface_J_m2": 1.19}, "PBEsol+SOC": {"lengths_scaled_by": 0.9962, "ballistic_conductance_along": {"[11-1]": {"in_quanta_of_2e2_over_h_per_nm_of_width": 7.82, "per_area_of_the_cross_section_per_fOhm_m2": 0.746, "the_bulk's_per_fOhm_m2": 0.757, "over_the_bulk's": 0.986, "quanta_with_the_chemical_potential_shifted_by_eV": {"-0.2": 7.76, "-0.1": 8.66, "+0.1": 7.08, "+0.2": 6.77}, "conductivity_over_the_bulk's_if_all_states_had_one_lifetime": 0.8}, "[1-10]": {"in_quanta_of_2e2_over_h_per_nm_of_width": 5.06, "per_area_of_the_cross_section_per_fOhm_m2": 0.483, "the_bulk's_per_fOhm_m2": 0.515, "over_the_bulk's": 0.937, "quanta_with_the_chemical_potential_shifted_by_eV": {"-0.2": 4.97, "-0.1": 5.48, "+0.1": 4.87, "+0.2": 5.27}, "conductivity_over_the_bulk's_if_all_states_had_one_lifetime": 0.596}}, "density_of_states_at_the_chemical_potential_per_eV_and_atom_of_the_conductor": 0.39, "the_bulk's_density_of_states": 0.263}}, "agreement_on_the_conductance_per_area": {"[11-1]": {"range_across_methods_as_percent_of_their_mean": 11, "it_is": "within 3% of the bulk's in at least one method"}, "[1-10]": {"range_across_methods_as_percent_of_their_mean": 14, "it_is": "within 3% of the bulk's in at least one method"}}, "inside_the_film": {"about": "In r²SCAN. The shares of the conductance along [11-1] weigh each state by its projections on the atoms' spheres, which favour d orbitals.", "layers": 4, "spacings_of_the_top_layers_in_the_bulk_and_here_A": [[2.037, 1.983], [2.037, 2.004], [2.037, 1.983]], "percent_of_the_conductance_by_layer_from_the_top": [["Pt2Si", 28.3], ["Pt2Si", 21.7], ["Pt2Si", 21.7], ["Pt2Si", 28.3]]}, "structure_in_r²SCAN": {"repeat_A": [[4.0832, 0.0, 0.0], [0.0, 5.5815, 0.0]], "currents'_directions": {"[11-1]": [1.0, 0.0, 0.0], "[1-10]": [0.0, 1.0, 0.0]}, "atoms_A": [["Pt", 0.202, 4.142, 7.6], ["Pt", 0.202, 1.439, 7.6], ["Si", 2.243, 2.791, 7.493], ["Pt", 2.243, 1.39, 9.562], ["Pt", 2.243, 4.191, 9.562], ["Si", 0.201, 0.0, 9.52], ["Pt", 0.201, 4.181, 11.538], ["Pt", 0.201, 1.4, 11.538], ["Si", 2.243, 2.791, 11.58], ["Pt", 2.243, 1.351, 13.5], ["Pt", 2.243, 4.23, 13.5], ["Si", 0.201, 0.0, 13.607]]}, "run_times": ["r²SCAN relaxation of a bulk crystal, in VASP, 2 runs (3 atoms): 96 to 104 s each on 16 vCPUs (AMD EPYC, Intel Xeon).", "r²SCAN bands of a bulk crystal, in VASP (3 atoms): 668 s on 32 vCPUs (AMD EPYC).", "PBEsol relaxation of a bulk crystal, in VASP, 2 runs (3 atoms): 15 to 35 s each on 16 vCPUs (AMD EPYC).", "PBEsol bands of a bulk crystal, in VASP (3 atoms): 210 s on 32 vCPUs (AMD EPYC).", "RPBE relaxation of a bulk crystal, in VASP, 2 runs (3 atoms): 19 to 112 s each on 16 vCPUs (AMD EPYC, Intel Xeon).", "RPBE bands of a bulk crystal, in VASP (3 atoms): 232 s on 32 vCPUs (Intel Xeon).", "PBEsol bands with spin–orbit coupling of a bulk crystal, in VASP (3 atoms): 2,504 s on 32 vCPUs (AMD EPYC).", "PBEsol relaxation of a film, in VASP, 2 runs (12 atoms): 305 to 482 s each on 16 vCPUs (AMD EPYC).", "r²SCAN relaxation of a film, in VASP (12 atoms): 544 s on 16 vCPUs (AMD EPYC).", "r²SCAN single point of a film, in VASP, 2 runs (12 atoms): 610 to 858 s each on 16 vCPUs (AMD EPYC, Intel Xeon).", "r²SCAN bands of a film, in VASP (12 atoms): 6,790 s on 16 vCPUs (Intel Xeon).", "r²SCAN single point of a bulk crystal, in VASP (3 atoms): 472 s on 16 vCPUs (AMD EPYC).", "PBEsol bands of a film, in VASP (12 atoms): 3,104 s on 16 vCPUs (AMD EPYC).", "PBEsol single point of a bulk crystal, in VASP (3 atoms): 155 s on 16 vCPUs (AMD EPYC).", "RPBE bands of a film, in VASP (12 atoms): 2,303 s on 16 vCPUs (AMD EPYC).", "RPBE single point of a bulk crystal, in VASP (3 atoms): 181 s on 16 vCPUs (AMD EPYC).", "PBEsol bands with spin–orbit coupling of a film, in VASP (12 atoms): 16,105 s on 16 vCPUs (AMD EPYC)."]}